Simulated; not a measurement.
{"formula": "W2MoTe6", "space_group": "P3m1", "property": "a calculation that gave no result", "of": {"calculation": "a switching path"}, "method": {"name": "a switching path, for the crystal as relaxed in r²SCAN+rVV10", "program": "The DFT code for the ground state"}, "notes": ["The remaining notes are on the crystal's structure and ground state.", "Without spin–orbit coupling, a narrow gap in r²SCAN+rVV10 of a compound of Sb, Te, Hg or Tl can be too wide as well as too narrow.", "With spin–orbit coupling a gap in r²SCAN+rVV10 is usually too narrow, so it needn't be nearer the real one than the gap without."], "structure": {"cell": {"a": 3.538, "c": 22.046}, "sites": [["W", "1a", 0, 0, 0], ["W", "1b", "1/3", "2/3", 0.3224], ["Mo", "1a", 0, 0, 0.6445], ["Te", "1a", 0, 0, 0.2408], ["Te", "1a", 0, 0, 0.404], ["Te", "1b", "1/3", "2/3", 0.0816], ["Te", "1b", "1/3", "2/3", 0.563], ["Te", "1b", "1/3", "2/3", 0.7259], ["Te", "1b", "1/3", "2/3", 0.9184]], "relaxed_in": "r²SCAN+rVV10", "starting_structure": "a calculated one from the Alexandria database"}, "ground_state": {"method": "r²SCAN+rVV10", "program": "dft", "energy_above_hull_meV_per_atom": 32, "magnetic_order": "none"}, "notes_on_the_results": {"notes": ["The polarisation would be the change from a reference, a non-polar structure halfway to the reversed crystal, and each one that DFT was given couldn't be relaxed, or changed too far as it relaxed."]}, "run_times": {"this_calculation": ["r²SCAN+rVV10 relaxation, 3 runs (9 atoms): from 24 s (80 k-points, 12 steps) to 32 s (198 k-points, 7 steps) on 16 vCPUs (AMD EPYC), summing to 83 s."]}}